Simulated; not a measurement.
{"material": "rutile TiO₂ with 1 Al for Ti and 1 Ta for Ti in 8 formula units, in the lowest arrangement found, as a (001) film at +2% biaxial strain", "wanted": "its permittivity, soft modes and gap, as a capacitor's dielectric", "series": ["rutile TiO₂ with 1 Al for Ti and 1 M for Ti in 8 formula units, in the lowest arrangement found, as a (001) film at +2% biaxial strain: M changes", "rutile TiO₂ with 1 Al for Ti in 8 formula units, made neutral, in the lowest arrangement found, as a (001) film at +2% biaxial strain: what makes it neutral changes", "rutile TiO₂ with 1 Al for Ti and 1 Ta for Ti in 8 formula units, in the lowest arrangement found, as a (hkl) film at +2% biaxial strain: the film's plane changes", "rutile TiO₂ with 1 Al for Ti and 1 Ta for Ti in 8 formula units, in the lowest arrangement found, as a (001) film under biaxial strain: the strain changes"], "method": "Plane-wave PAW DFT in VASP 6.6.1 (a patched build, r10), at 0 K and without spin, in a neutral periodic cell, Ti₆AlTaO₁₆. It has a cutoff of 600 eV, mostly the GW potentials, a correction for Pulay stress, and 16 k-points, moved a quarter of a step off Γ. The learned potential PET-MAD relaxed all 4 distinct arrangements of the added and missing atoms, and the film keeps the stress-free cell's. It then searched for distortions from 33 shaken starts, and PBEsol relaxed its lowest 2 minima and went on from the lowest. As the cell repeats, its added Al and Ta atoms form endless rows of sites under 4.7 Å apart. Each functional relaxed the atoms and the lattice itself, and went on downhill wherever a vibration at Γ was unstable, alone or with a strain, whose stiffness was taken from the learned potential. So only distortions with this cell's period were tried. The film is a bulk cell with no surfaces, which can stretch and shear out of its plane. Its strain is counted from the stress-free cell's lattice in the same functional, with the shear that its dopants' order gives it, and is positive in tension. Force constants are by central differences: along all 69 directions in PBEsol, and along the soft and polar ones (10 in r²SCAN+rVV10 and 12 in the LDA) in the others, with PBEsol's between the rest. Optical permittivities and Born charges are by perturbation theory, which VASP doesn't have for meta-GGAs. So each permittivity that is labelled r²SCAN+rVV10 has that functional's structure and forces, but PBEsol's optical part and Born charges on that structure. For fields of 1 MV/cm, the atoms are relaxed at fixed strain under the field's forces on their zero-field Born charges, with the symmetry that the field leaves. Gaps are on a finer mesh through Γ. A hybrid's is for the r²SCAN+rVV10 structure, as PBEsol's gap there plus the hybrid's change from it on a coarse mesh. The dielectric-dependent hybrid is PBE0 with its share of exact exchange set to 1 over PBEsol's mean optical permittivity there.", "definitions": "Permittivities are relative and at fixed strain, for one domain with classical ions at 0 K, and have no part from moving walls, hopping defects or carriers. a, b and c are the conventional axes of the ideal rutile structure, as this cell deforms them. Where it shears them, values along a, b and c are along the three perpendicular directions that lie nearest to them. A mean is a third of the trace. A numerical range is for every force constant being 0.1 eV/Å² stiffer or softer, and a permittivity is given as over a value where a direction that carries a dipole is too flat to resolve. The permittivity between two fields is the change in electric displacement over the change in field, each applied to the relaxed cell. An axis's soft mode is the lowest transverse vibration that gives at least a tenth of the ions' permittivity along it, or else the one that gives most. Where several give about a tenth, a slight change in the forces can change which that is. Even with no strain, a film's plane can split equal vibrations, and so their share. A negative frequency is an imaginary one. A polar distortion is one that allows a polarisation which the ions on their ideal sites wouldn't, and may be only a dopant's off-centring. Shifts are from the nearest ideal sites, less the anions' mean shift. Their polarisation has no part from the electrons, and includes that of the atoms that move around a dopant or vacancy, which isn't ferroelectricity. Space groups hold within 0.012 Å, and coordinations are Hoppe's effective ones. A cell's framework is the bonds of the cations on Ti's sites, up to 1.3 times each one's mean length. The cell counts as its phase while it keeps most of the ideal framework's bonds, gains few others, and keeps roughly its shape, so it may be tilted, distorted, or rebuilt around a dopant.", "known_errors": ["Against measurements, where the first method is judged by marks that were set beforehand. In these checks alone, a cell with any polar distortion counts as having a 1/ε of 0, since none of the measured crystals is ferroelectric.", "1/ε of rutile, anatase, SnO₂ and GeO₂ at room temperature, in r²SCAN+rVV10, PBEsol and the LDA: 7 values are off by a mean 27%, 31% and 21%, or with signs −23%, −31% and −19% (mark 20%). That misses.", "1/ε of rutile, titanates and BaZrO₃ under 50 K, in r²SCAN+rVV10, PBEsol and the LDA: 6 values are off by a mean 32%, 49% and 31%, or with signs −27%, −49% and −2.7% (mark 20%). That misses.", "1/ε between undoped oxides or their axes, in r²SCAN+rVV10, PBEsol and the LDA: 20 changes are off by 23%, 24% and 26% of their mean size (mark 50%); the sign is right in 20, 20 and 20 of 20 (mark 80%). That passes. Scored again afterwards, with each polar cell's own permittivity: 20 changes are off by 24%, 26% and 26% of their mean size; the sign is right in 20, 19 and 20 of 20.", "1/ε with doping or alloying, in rutile, perovskites and MgO, where Al in rutile has only a sign, in r²SCAN+rVV10, PBEsol and the LDA: 7 changes are off by 132%, 122% and 136% of their mean size (mark 50%); the sign is right in 8, 5 and 7 of 10 (mark 80%). That misses. Scored again afterwards, with each polar cell's own permittivity: 7 changes are off by 62%, 72% and 63% of their mean size; the sign is right in 8, 6 and 7 of 10.", "Anatase's soft mode under strain, with no measurement on strained rutile, in r²SCAN+rVV10, PBEsol and the LDA: 3 changes are off by 113%, 121% and 62% of their mean size (mark 50%); the sign is right in 3, 3 and 3 of 3 (mark 100%). That misses.", "SrTiO₃'s permittivity between ±1 MV/cm at room temperature, from a fit that is probably extrapolated, and which of two directions in rutile a field lowers more, in r²SCAN+rVV10, PBEsol and the LDA: 1 value is off by 39%, 54% and 17%, or with signs 39%, 54% and 17% (mark 30%); the sign is right in 1, 1 and 1 of 1 (mark 100%). That misses.", "Undoped oxides' soft modes at room temperature, in r²SCAN+rVV10, PBEsol and the LDA: 11 values are off by a mean 17%, 27% and 15%, or with signs −14%, −27% and −9% (mark 15%). That misses.", "Lattice constants from rutile to RuO₂, IrO₂ and SnO₂, in r²SCAN+rVV10, PBEsol and the LDA: 6 changes are off by 10%, 17% and 16% of their mean size (mark 20%); the sign is right in 6, 6 and 6 of 6 (mark 100%). That passes.", "Undoped oxides' lattice constants at room temperature, in r²SCAN+rVV10, PBEsol and the LDA: 12 values are off by a mean 0.2%, 0.3% and 1.2%, or with signs −0.2%, −0.3% and −1.2% (mark 0.5%). That passes.", "Undoped oxides' optical permittivity, which for the first method is PBEsol's on its structure, in r²SCAN+rVV10, PBEsol and the LDA: 7 values are off by a mean 15%, 16% and 15%, or with signs 15%, 16% and 15% (mark 10%). That misses.", "Undoped oxides' gaps, mostly optical ones, in HSE06, the dielectric-dependent hybrid, r²SCAN+rVV10, PBEsol and the LDA: 18 values are off by a mean 8%, 6%, 29%, 42% and 40%, or with signs −2.6%, 3.0%, −29%, −42% and −40% (mark 10%); 11 changes are off by 38%, 20%, 38%, 48% and 43% of their mean size (mark 50%); the sign is right in 10, 11, 10, 9 and 10 of 11 (mark 80%). That passes.", "Undoped rutile TiO₂ is much too soft here. Its permittivity in r²SCAN+rVV10 is about 270 along a and 440 along c, against a measured 90 and 167 at room temperature, and 115 and 251 at 4 K (Samara and Peercy). So it probably turns polar too readily with strain or dopants. In PBEsol even the stress-free crystal distorts, by its vibration at (½, ½, ¼), which the real one doesn't.", "A ferroelectric cell's permittivity is that of one frozen domain. So a dopant or strain that makes it more polar can lower it here, and yet raise it at room temperature, by bringing the Curie point nearer. No such permittivity has a check against measurements.", "A finer k-mesh moved a soft mode's force constant by up to 0.1 eV/Å² in rutile, anatase and SrTiO₃, which is about 3% of a permittivity of 100, and 30% of one of 1,000. Equivalent axes can differ by as much. Four cases were repeated whole on finer meshes, which moved their gaps by under 1%.", "In the first 63 repeats in Quantum ESPRESSO, with other potentials, PBEsol's 1/ε differed by a median 3%. Soft crystals differed more: KTaO₃'s permittivity was about 330 here and 2,500 there, and BaO's 109 and 75.", "A doped cell is one arrangement, and not an average over them. So the arrangement, and the cell's shape, can decide the sign of a change, and of a trend with the share.", "The learned potential slightly favours polar forms. Of the first 135 cells that were searched again from another seed, two ended lower, by 1 and 4 meV per formula unit. "], "doubts": ["Some of these results are doubtful; see the notes after them."], "static_permittivity_normal_to_the_film": {"r²SCAN+rVV10": 93.6, "LDA": 99.7}, "principal_static_permittivities": {"r²SCAN+rVV10": [82.2, 124, 165], "LDA": [88.4, 121, 137]}, "normal to the film": {"static_permittivity's_numerical_range": {"r²SCAN+rVV10": [91.1, 96.3], "LDA": [97.1, 102]}, "permittivity_between_fields_of_±1_MV_per_cm": {"r²SCAN+rVV10": 93.3, "LDA": 98.8}, "polarisation_gained_in_each_field_uC_per_cm2": {"r²SCAN+rVV10": [8.38, 7.96], "LDA": [8.75, 8.57]}, "energy_stored_in_each_field_J_per_cm3": {"r²SCAN+rVV10": [4.2, 3.92], "LDA": [4.35, 4.24]}}, "its_share_of_the_ions'_permittivity": {"r²SCAN+rVV10": [0.15, 0.15, 0.2], "LDA": [0.22, 0.22, 0.22]}, "gap_eV": {"r²SCAN+rVV10": 2.39, "LDA": 1.97, "HSE06": 3.58, "dielectric-dependent hybrid": 3.42}, "dielectric-dependent_hybrid's_share_of_exact_exchange": 0.152, "space_group": {"r²SCAN+rVV10": "Cm, with a polar distortion", "PBEsol": "Cm, with a polar distortion", "LDA": "Cm, with a polar distortion"}, "a_b_c_A": {"r²SCAN+rVV10": [4.672, 4.672, 2.925], "LDA": [4.642, 4.642, 2.895]}, "angles_deg": {"r²SCAN+rVV10": [90.0, 90.0, 90.3], "LDA": [90.0, 90.0, 90.3]}, "volume_per_formula_unit_A3": {"r²SCAN+rVV10": 31.92, "LDA": 31.19}, "polarisation_of_the_ions'_shifts_by_formal_charges_uC_per_cm2": {"r²SCAN+rVV10": 5.9, "LDA": 6.2}, "as_a_film": {"energy_over_the_stress-free_cell_meV_per_formula_unit": {"r²SCAN+rVV10": 27.6, "LDA": 28.1}}, "what_explains_them_in_r²SCAN+rVV10": {"by_element": {"Ti": {"shortest_bond_A": 1.805, "coordination": 5.7, "largest_shift_A": 0.18}, "Al": {"shortest_bond_A": 1.893, "coordination": 5.8, "largest_shift_A": 0.02}, "Ta": {"shortest_bond_A": 1.946, "coordination": 5.9, "largest_shift_A": 0.09}, "O": {"largest_shift_A": 0.06}}, "framework's_bonds": {"ideal": 48, "lost": 0, "new": 0}, "valence_edge": {"elements'_shares": {"O": 0.96}}, "conduction_edge": {"elements'_shares": {"Ti": 0.85, "O": 0.08, "Ta": 0.06}}}, "changes": {"from": "rutile TiO₂ with 1 Al for Ti and 1 Ta for Ti in 8 formula units, in the lowest arrangement found, as a (001) film at 0% biaxial strain", "1000 over the static permittivity normal to the film": {"r²SCAN+rVV10": -0.2, "LDA": -0.8, "methods_agree_on_the_sign": "too close to tell"}, "the permittivity between fields of ±1 MV/cm normal to the film": {"r²SCAN+rVV10": 1.7, "LDA": 6.5, "methods_agree_on_the_sign": "too close to tell"}, "the gap, in eV": {"r²SCAN+rVV10": 0.04, "LDA": 0.03, "HSE06": 0.02, "dielectric-dependent hybrid": 0.09, "methods_agree_on_the_sign": "too close to tell"}}, "r²SCAN+rVV10_structure": {"cell_A": [[4.66, 4.66, -0.002], [4.684, -4.684, 0.0], [-4.673, 0.011, -5.848]], "fractional_positions": {"Ti": "0.3553 0.8749 0.7498; 0.9056 0.3826 0.7652; 0.2652 0.2484 0.4967; 0.6289 0.1271 0.2541; 0.9936 0.0086 0.0172; 0.5176 0.4945 0.9890", "Al": "0.1232 0.6254 0.2507", "Ta": "0.7362 0.7503 0.5006", "O": "0.3748 0.1799 0.7486; 0.3748 0.5687 0.7486; 0.0522 0.7466 0.4933; 0.4360 0.7453 0.4905; 0.1223 0.3202 0.2494; 0.1223 0.9292 0.2494; 0.1957 0.5042 0.0083; 0.8746 0.0720 0.7506; 0.8746 0.6786 0.7506; 0.5524 0.2481 0.4962; 0.9425 0.2500 0.5001; 0.6245 0.4260 0.2461; 0.3024 0.9984 0.9969; 0.6905 0.9980 0.9959; 0.6245 0.8201 0.2461; 0.8101 0.5031 0.0062"}}, "notes_on_the_results": {"doubts": ["In r²SCAN+rVV10, PBEsol and the LDA the cell is polar, so its permittivity may be a frozen ferroelectric's, and far from that at room temperature."]}, "run_times": ["a search with the learned potential PET-MAD, 2 runs (24 atoms): 75 to 122 s each on 16 vCPUs (AMD EPYC).", "PBEsol relaxation in VASP, 8 runs (24 atoms): 199 to 1,251 s each on 16 vCPUs (AMD EPYC, Intel Xeon).", "PBEsol forces on displaced atoms in VASP, 16 runs (24 atoms): 588 to 1,280 s each on 16 vCPUs (AMD EPYC, Intel Xeon).", "r²SCAN+rVV10 relaxation in VASP, 2 runs (24 atoms): 976 to 1,085 s each on 16 vCPUs (AMD EPYC, Intel Xeon).", "PBEsol permittivity and Born charges by perturbation theory in VASP, 3 runs (24 atoms): 896 to 1,318 s each on 16 vCPUs (AMD EPYC, Intel Xeon).", "r²SCAN+rVV10 forces on displaced atoms in VASP, 9 runs (24 atoms): 604 to 928 s each on 16 vCPUs (AMD EPYC, Intel Xeon).", "r²SCAN+rVV10 relaxation under constant forces in VASP, 2 runs (24 atoms): 1,125 to 1,667 s each on 16 vCPUs (AMD EPYC, Intel Xeon).", "r²SCAN+rVV10 levels on a fine mesh in VASP (24 atoms): 498 s on 16 vCPUs (AMD EPYC).", "PBEsol relaxation under constant forces in VASP, 2 runs (24 atoms): 327 to 350 s each on 16 vCPUs (AMD EPYC).", "PBEsol levels on a fine mesh in VASP, 3 runs (24 atoms): 164 to 306 s each on 16 vCPUs (AMD EPYC, Intel Xeon).", "LDA relaxation in VASP, 2 runs (24 atoms): 231 to 485 s each on 16 vCPUs (AMD EPYC, Intel Xeon).", "LDA forces on displaced atoms in VASP, 6 runs (24 atoms): 232 to 540 s each on 16 vCPUs (AMD EPYC, Intel Xeon).", "LDA permittivity and Born charges by perturbation theory in VASP (24 atoms): 1,169 s on 16 vCPUs (AMD EPYC).", "LDA relaxation under constant forces in VASP, 2 runs (24 atoms): 376 to 392 s each on 16 vCPUs (AMD EPYC).", "LDA levels on a fine mesh in VASP (24 atoms): 230 s on 16 vCPUs (Intel Xeon).", "HSE06 single point in VASP, 2 runs (24 atoms): 856 to 883 s each on 32 vCPUs (AMD EPYC, Intel Xeon).", "dielectric-dependent hybrid single point in VASP (24 atoms): 560 s on 32 vCPUs (Intel Xeon)."]}